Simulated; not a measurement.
{"formula": "Ag4Cu2F9", "space_group": "C2/c", "property": "electric field gradients and quadrupole couplings", "method": {"name": "r²SCAN+U (U = 3 eV on Cu)", "program": "dft", "known_error": "In our tests on 74 crystals, none a known magnet or with a U, 83 quadrupole couplings lay typically 10% from the measured ones, but small ones can be far off, and in four salts with nearly degenerate d orbitals Fe's Mössbauer splittings were mostly 1.6 to 3 times too large."}, "notes": ["The gradients are for atoms at rest. Vzz is the tensor's principal value of largest size. A coupling is the size of eQVzz/h, for the isotope's tabulated quadrupole moment Q (Stone, IAEA, INDC(NDS)-0833, 2021). A site's number counts its element's sites in the structure's order.", "The gradients are those of the magnetic state, whose order, uneven filling of the orbitals or slight distortion can give a site a gradient or an asymmetry that the structure's symmetry forbids. Where it makes a site's atoms differ, the largest is given. An NQR line leaves out the hyperfine field of that order, which would split it.", "The remaining notes are on the crystal's structure and ground state.", "r²SCAN+U can choose the wrong magnetic order, or give one to a crystal that really has none."], "caution": "Some of these results are doubtful; see the notes after them.", "values": {"sites": {"Ag1": {"Vzz_1e21_V_per_m2": 4.22, "asymmetry": 0.42}, "Ag2": {"Vzz_1e21_V_per_m2": -4.62, "asymmetry": 0.3}, "Cu": {"Vzz_1e21_V_per_m2": -21.5, "asymmetry": 0.72, "Vzz_axis": "at 86° to its shortest bond (to F)", "isotope": "63Cu", "quadrupole_coupling_size_MHz": 115, "highest_NQR_line_MHz": 62.0}, "F1": {"Vzz_1e21_V_per_m2": -5.86, "asymmetry": 0.3}, "F2": {"Vzz_1e21_V_per_m2": -8.94, "asymmetry": 0.73}, "F3": {"Vzz_1e21_V_per_m2": 7.75, "asymmetry": 0.92}, "F4": {"Vzz_1e21_V_per_m2": 9.76, "asymmetry": 0.4}, "F5": {"Vzz_1e21_V_per_m2": -5.95, "asymmetry": 0.94}}}, "structure": {"cell": {"a": 10.099, "b": 5.537, "c": 15.161, "beta": 92.68}, "sites": [["Ag", "8f", 0.1601, -0.0031, 0.1848], ["Ag", "8f", 0.1759, 0.03, 0.9834], ["Cu", "8f", 0.0121, 0.4876, 0.8475], ["F", "4e", 0, 0.2661, 0.25], ["F", "8f", -0.0013, 0.1825, 0.5869], ["F", "8f", 0.1365, 0.3354, 0.7738], ["F", "8f", 0.1254, 0.3564, 0.0964], ["F", "8f", 0.176, 0.3618, 0.4238]], "relaxed_in": "r²SCAN+U (U = 3 eV on Cu)", "starting_structure": "a calculated one from the Alexandria database"}, "ground_state": {"method": "r²SCAN+U", "program": "dft", "energy_above_hull_meV_per_atom": 57, "magnetic_order": "ferromagnetic", "kind_of_order_is_decided_in_this_method": false}, "notes_on_the_results": {"notes": ["By Löwdin's projections, Cu's d orbitals hold 9.17 electrons, and dxy + dx²−y² − (dxz + dyz)/2 − dz² is −0.70, with z along the axis of Vzz. These counts move charge from anions to cations, so they compare only between sites with like neighbours, and to about 0.03 electron. A positive imbalance makes Vzz more positive, but uneven p orbitals, which aren't counted, often outweigh it.", "At Ag1, Ag2, F1, F2, F3, F4 and F5, a coarser mesh of k-points may change the gradient by up to a quarter, or by 0.04 × 10²¹ V/m² where it is small.", "Where the asymmetry is near 1, Vzz's sign and axis say little.", "The remaining notes are on the crystal's structure and ground state.", "The magnetic order is undecided, since the lowest states are too close to rank with confidence.", "The electrons with a U may settle in several states, and this is the lowest that a search found in this cell.", "The ground state's Fermi level lies about 0.2 eV below a gap of about 1.7 eV, with 2 holes between them for every 30 atoms.", "The crystal comes out as a metal with its U, which suits insulators: a U favours moments, and an order of charges or orbitals that would open a gap can be missed."]}, "run_times": {"this_property": ["r²SCAN+U single point with electric field gradients, 2 runs (30 atoms, spin-polarised): 2.2 min (120 k-points) and 2.3 min (240 k-points) on 16 vCPUs.", "r²SCAN+U single point (30 atoms, 240 k-points, spin-polarised): 6.5 min on 16 vCPUs (Intel Xeon).", "Together these used 3.0 vCPU-hours."]}}